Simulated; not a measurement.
{"formula": "Li3VS4", "space_group": "P-43m", "property": "relaxed structure and formation energy", "method": {"name": "r²SCAN+rVV10", "program": "dft"}, "notes": ["A learned potential took the relaxation's first steps, and DFT finished it. No distortion of lower symmetry was looked for, except any that an order of spins or orbitals brings, so the crystal may be unstable against one.", "The hull is built from a list of measured and predicted phases of these elements, in the same method. Most of those were relaxed by a learned potential and then loosely by DFT, which in a few left the potential's cell as it was.", "In our tests the cohesive energies of 22 transition metals missed by 0.4 eV per atom on average, and a compound carries its elements' errors in proportion.", "The formation energy is relative to bcc Li, bcc V and orthorhombic S₈.", "The relaxed crystal is itself among the listed phases, one from the Materials Project.", "The gap in r²SCAN+rVV10 is typically 20 to 30% too narrow, by our tests."], "values": {"formation_energy_eV_per_atom": -1.226, "energy_above_hull_meV_per_atom": 33, "cohesive_energy_eV_per_atom": 3.99, "band_gap_eV": 2.15, "gap_is_direct": false, "least_direct_gap_eV": 2.42, "density_g_per_cm3": 1.64, "volume_Å3_per_atom": 25.29, "magnetic_order": "none", "dimensions_of_bonding": 3, "is_polar": false, "nearest_neighbours_Å": {"V–S": 2.15, "Li–S": 2.44}, "neighbours": {"Li": "4 S at 2.44 Å [LiS₄ tetrahedron, angles 92 to 119°]", "V": "4 S at 2.15 Å [VS₄ tetrahedron]", "S": "1 V at 2.15 Å and 3 Li at 2.44 Å"}, "shortest_distances_of_other_pairs_Å": {"Li–V": 2.94}, "lowest_mixture_of_other_formulas": [{"formula": "Li2S", "space_group": "Fm-3m", "share_of_atoms": 0.45, "formation_energy_eV_per_atom": -1.511, "structure_is_from": "the Materials Project"}, {"formula": "LiVS2", "space_group": "P-3m1", "share_of_atoms": 0.3, "formation_energy_eV_per_atom": -1.38, "structure_is_from": "the Materials Project"}, {"formula": "VS4", "space_group": "C2/c", "share_of_atoms": 0.25, "formation_energy_eV_per_atom": -0.661, "structure_is_from": "the Materials Project"}], "energy_above_that_mixture_meV_per_atom": 33}, "structure": {"cell": {"a": 5.87}, "sites": [["Li", "3c", 0, 0.5, 0.5], ["V", "1b", 0.5, 0.5, 0.5], ["S", "4e", 0.2888, 0.2888, 0.2888]], "relaxed_in": "r²SCAN+rVV10", "before_relaxation": {"source": "a calculated one from the Materials Project", "space_group": "P-43m", "cell": {"a": 5.933}, "sites": [["Li", "3c", 0, 0.5, 0.5], ["V", "1b", 0.5, 0.5, 0.5], ["S", "4e", 0.291, 0.291, 0.291]]}}, "notes_on_the_results": {"notes": ["Through its 4 S, Li shares edges with 2 V, and corners with 8 Li (Li–S–Li 117°). Through its 4 S, V shares edges with 6 Li.", "Another structure of this formula, one from the Materials Project in space group Pmn2_1, lies 8 meV per atom below the crystal. That structure has a formation energy of −1.235 eV per atom and 20.4 Å³ per atom, and is listed with 16 atoms in its primitive cell. On its own mesh of k-points, that structure's gap is 1.9 eV in r²SCAN+rVV10.", "No moments survive from a start with parallel spins.", "The band gap is indirect, from M to Γ. The least direct gap lies at M."], "on_the_method": {"known_error": "On compounds with a large volume per atom in our tests, it missed measured formation enthalpies by 0.06 eV per atom and volumes by 1.7% on average. Its competing phases and elements may have used any of our builds. Put on one zero, their energies agreed within 0.13 meV per atom in nine of ten, but about one magnetic run in fifty ended in another state."}}, "run_times": {"relaxation_and_ground_state": ["r²SCAN+rVV10 single point, 2 runs (8 atoms): 8 s (54 k-points, spin-polarised) and 8 s (256 k-points) on 4 vCPUs (AMD EPYC).", "r²SCAN+rVV10 relaxation (8 atoms, 54 k-points, 5 steps): 5 s on 4 vCPUs (AMD EPYC).", "r²SCAN+rVV10 single point with band energies, 2 runs (8 atoms, 54 k-points): 4 s (bands at 6 k-points) and 6 s (bands at 19 k-points) on 4 vCPUs (AMD EPYC).", "Together these used 2.1 vCPU-minutes."]}}